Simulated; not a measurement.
{"formula": "Lu3CuO6", "space_group": "P-1", "property": "spin–orbit splittings at the band edges", "method": {"name": "r²SCAN with spin–orbit coupling", "program": "dft", "known_error": "In our tests on 11 semiconductors with no atom heavier than tellurium, r²SCAN's split-off energies were typically 5% under the measured ones (in Carrier and Wei, arXiv:cond-mat/0403409), while its gaps are usually too narrow, and its spin splittings have had only one test against measurement (Sakano et al., arXiv:1205.3005)."}, "notes": ["The bands, and so the gap, were made self-consistent with spin–orbit coupling, with no atom moved.", "The crystal has an inversion, which with time reversal keeps every level twofold, so no band's spins are split.", "r²SCAN puts lutetium's filled 4f level too high, so it may form the valence top here or mix into it, where a real crystal's doesn't.", "Coordinates of k are in the reciprocal axes of the conventional cell.", "The remaining notes are on the crystal's structure and ground state.", "In our tests on oxides and fluorides of Cu or Ag that is beyond divalent, the gap in r²SCAN was typically 45 to 65% narrower than HSE06's, which may itself be too wide."], "values": {"r²SCAN_gap_without_the_coupling_eV": 0.64, "r²SCAN_gap_with_the_coupling_eV": 0.57, "valence_top_at": "Γ", "conduction_bottom_at": "zone-boundary point k = (0, 0.5, 0)", "valence_spin_splitting_meV": 0, "valence_spin_splitting_coefficient_α_eV_Å": 0, "conduction_spin_splitting_meV": 0, "conduction_spin_splitting_coefficient_α_eV_Å": 0}, "structure": {"cell": {"a": 3.459, "b": 5.314, "c": 6.786, "alpha": 90.28, "beta": 102.15, "gamma": 91.86}, "sites": [["Lu", "1a", 0, 0, 0], ["Lu", "2i", 0.3912, 0.4658, 0.7313], ["Cu", "1b", 0, 0, 0.5], ["O", "2i", 0.1253, 0.8111, 0.2967], ["O", "2i", 0.1551, 0.3019, 0.3939], ["O", "2i", 0.4742, 0.7417, 0.9729]], "relaxed_in": "r²SCAN", "starting_structure": "a calculated one, made by putting other elements into a structure from the Materials Project or the Crystallography Open Database and relaxing it with the learned potential PET-OMat"}, "ground_state": {"method": "r²SCAN", "program": "dft", "energy_above_hull_meV_per_atom": 25, "magnetic_order": "none"}, "notes_on_the_results": {"notes": ["Without the coupling, neither edge is a threefold level that lies clear of the other bands, so no split-off energy is given."]}, "run_times": {"this_property": ["r²SCAN+SOC single point with band energies (10 atoms, 128 k-points, with a search for the band edges): 3.3 min on 16 vCPUs (AMD EPYC)."]}}